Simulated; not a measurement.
{"material": "amorphous Ta₃₃W₃₁Ba₁₉Ti₁₇ oxide", "nominal_atomic_percent": {"Ba": 5.78, "O": 69.56, "Ta": 10.05, "Ti": 5.18, "W": 9.44}, "how_its_cells_were_made": "The learned potential PET-MAD-S 1.6 cooled 6 melts of about 100 atoms (starting temperature 4100 to 4500 K) at 90 to 99 K/ps, with its pressure corrected to DFT's, to 45% of their starting temperature, and then to 300 K in a few ps. VASP, in r²SCAN+rVV10 without spin, then relaxed each glass's atoms and volume at 0 K. Springs kept the hot anions from pairing. So fast a quench leaves more disorder than a real glass has, and the composition may really crystallise or unmix.", "cell": "Number 3 of 6. One cell's values scatter about the glass's.", "atoms_in_the_cell": {"Ba": 5, "O": 69, "Ta": 10, "Ti": 6, "W": 9}, "structure": {"method": "A learned potential's quench, last relaxed in r²SCAN+rVV10 by our DFT code.", "cubic_cell_side_angstrom": 11.764, "positions_angstrom": {"Ba": [[3.25, 11.26, 10.12], [9.54, 0.02, 6.93], [5.11, 8.56, 2.93], [9.6, 10.7, 2.55], [7.23, 3.36, 3.78]], "O": [[2.75, 5.8, 2.1], [6.34, 2.5, 11.02], [5.21, 4.69, 8.76], [5.47, 7.13, 9.46], [11.54, 4.93, 10.38], [2.73, 0.32, 2.61], [10.13, 4.71, 8.15], [10.21, 7.53, 3.98], [3.61, 2.72, 10.23], [2.29, 9.64, 6.35], [6.42, 6.48, 4.3], [2.87, 5.45, 7.13], [0.67, 6.94, 8.26], [0.9, 2.35, 10.61], [0.53, 5.12, 3.76], [10.17, 2.9, 11.58], [5.15, 4.17, 5.21], [1.26, 2.64, 4.26], [8.65, 7.66, 6.46], [2.54, 9.67, 0.33], [4.69, 10.54, 4.96], [3.1, 8.0, 8.38], [0.72, 1.74, 1.51], [7.91, 0.72, 3.66], [7.08, 11.69, 6.12], [9.88, 4.62, 3.78], [7.78, 8.31, 10.47], [8.19, 4.71, 6.07], [5.22, 6.64, 6.91], [5.56, 11.08, 2.21], [4.12, 1.0, 0.34], [10.45, 2.49, 6.08], [7.93, 6.26, 8.44], [3.67, 6.62, 4.38], [7.73, 5.06, 1.95], [1.23, 7.13, 0.08], [2.24, 0.44, 5.1], [1.11, 9.91, 9.11], [0.45, 7.2, 2.5], [10.39, 2.34, 8.89], [9.36, 10.35, 11.65], [10.76, 1.98, 3.39], [9.3, 5.58, 11.08], [9.46, 10.01, 8.82], [0.05, 9.63, 1.39], [9.56, 9.91, 5.16], [2.93, 5.55, 9.99], [4.21, 7.28, 0.27], [1.37, 6.96, 5.45], [2.44, 8.49, 2.85], [10.65, 7.94, 10.6], [3.81, 0.02, 7.47], [0.66, 1.22, 7.46], [4.52, 4.54, 0.25], [6.87, 7.82, 1.09], [5.25, 9.67, 10.89], [10.7, 6.33, 6.29], [11.31, 4.92, 1.25], [7.95, 3.84, 9.6], [1.12, 3.85, 8.42], [9.85, 6.95, 1.32], [6.7, 5.83, 11.2], [0.02, 11.35, 3.75], [11.46, 8.89, 6.69], [1.84, 4.21, 0.14], [0.39, 4.08, 6.2], [5.24, 2.58, 1.85], [7.15, 9.89, 3.94], [5.28, 1.16, 4.08]], "Ta": [[1.03, 1.0, 3.31], [11.25, 3.39, 4.45], [4.51, 0.78, 2.31], [3.97, 6.27, 8.51], [1.02, 5.79, 6.81], [8.03, 6.31, 0.76], [5.77, 8.0, 11.14], [1.38, 8.72, 7.84], [11.2, 6.28, 11.62], [9.75, 3.89, 10.07]], "Ti": [[6.72, 5.25, 9.46], [1.86, 6.57, 3.52], [0.25, 3.04, 0.4], [2.07, 3.68, 10.11], [10.8, 5.94, 2.86], [3.12, 5.75, 0.34]], "W": [[3.29, 11.1, 5.96], [11.63, 2.73, 7.59], [6.61, 11.52, 4.43], [9.06, 5.79, 7.1], [9.33, 9.19, 10.36], [4.82, 2.74, 11.74], [5.07, 5.91, 5.26], [1.48, 8.66, 1.28], [10.11, 8.3, 5.59]]}}, "density": {"method": "The volume that VASP's r²SCAN+rVV10 gave after the learned potential's quench.", "known_error": "It was 4% from the measured density (root mean square) in 45 oxide glasses and dense films.", "g_per_cm3": 5.65}, "thermal_conductivity": {"method": "Calculated by the harmonic theory of Allen and Feldman, in r²SCAN+rVV10 without spin, by our plane-wave PAW DFT code. That relaxed the cell's atoms again at its volume, to 0.003 eV/Å, and found its force constants by perturbation theory, at 500 eV and Γ. They were interpolated to 4×4×4 wavevectors, with the long-ranged forces of the Born charges. A mode's diffusivity sums its couplings to the others by the heat flux, and we gave that sum's delta function a Gaussian's standard deviation of 1 meV, which is four spacings of the lower half of the modes. The modes have Bose–Einstein statistics, and the structure is frozen at every temperature. Anharmonicity, the long free paths of sound waves, any electrons' heat and a film's interfaces are left out.", "known_error": "It usually reads low, and it failed its check on films. For about 55 bulk oxide glasses at room temperature, it gave a median 0.8 of the measured value, and 0.65 to 1.1 for eight in ten. About a quarter of those were measured as diffusivities, which we multiplied by our own heat capacities. For 19 oxide and nitride films the median was 0.8 too, but that range was 0.5 to 1.6, and it predicted the changes between one laboratory's films no better than assuming none. In–Zn and In–Ga–Zn oxides read 0.45 to 0.75, and no oxide of Hf or Zr could be checked. Other temperatures are nearly unchecked, and the cold values can be much lower still, as Si₃N₄'s was at 100 K.", "cautions": ["Some of these results are doubtful; see the notes after them."], "at_300_k_w_per_m_k": 0.445, "along_x_y_and_z_at_300_k_w_per_m_k": [0.496, 0.33, 0.509], "by_temperature_w_per_m_k": {"100 K": 0.258, "150 K": 0.327, "200 K": 0.378, "250 K": 0.416, "300 K": 0.445, "400 K": 0.484, "500 K": 0.508, "600 K": 0.523}, "notes_on_the_results": {"cautions": ["In this cell, some interpolated modes away from Γ are imaginary, and are left out."]}}, "dielectric_response": {"method": "Perturbation theory in r²SCAN+rVV10 by our DFT code, on a shifted 2×2×2 mesh, with the ions' part from the harmonic modes at Γ. One soft mode can dominate that part in a cell.", "known_error": "These weren't themselves checked against measurements. In 356 oxide cells both constants were a median 2% above those of a method in VASP, whose static constant erred by about 25% against measured oxides. That one was 1.6 to 1.8 times too high for five of nine films with much La or Zr, and only 0.4 to 0.6 of the four highest measured constants, those of Nb₂O₅, SrTa₂O₆, LaLuO₃ and a bismuth borate.", "electronic_dielectric_constant": 3.48, "static_dielectric_constant": 15.2, "mean_born_charges_e": {"Ba": 3.03, "O": -2.01, "Ta": 5.38, "Ti": 4.75, "W": 4.6}}, "run_times": ["r²SCAN+rVV10 relaxation, perturbation theory with a field and Allen–Feldman sums in our DFT code (99 atoms): 767 s on 16 vCPUs (AMD EPYC)."]}